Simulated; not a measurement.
{"formula": "MgGa2SnN4", "space_group": "I-42m", "property": "infrared spectrum", "method": {"name": "r²SCAN, from the harmonic vibrations at Γ and the Born charges", "program": "dft", "known_error": "In our tests of r²SCAN on 200 measured infrared and Raman lines of 41 crystals, half of the frequencies were within 1.6% and nine in ten within 7%, soft ones worst, but no intensity was compared with a measurement."}, "notes": ["By symmetry, the optical modes are 2A1 + 2B1, seen in Raman spectra alone; 4B2 + 6E, seen in both Raman and infrared spectra; and A2, seen in neither.", "Only a few kinds of bond are examined in naming a mode's motion, so it may also stretch others.", "The lines are at their harmonic, transverse frequencies. Stability away from Γ wasn't calculated. Intensities are areas, averaged over directions and for a mole of the formula as it's written. A relative one has the largest as 100, and is null where symmetry forbids the line. Brackets give the direction of the field that is absorbed. Only the main shares of the kinetic energy are given.", "The values leave out spin–orbit coupling.", "The remaining notes are on the crystal's structure and ground state.", "The gap in r²SCAN is typically 20 to 30% too narrow, by our tests."], "values": {"infrared_active_lines": 10, "strongest_line_cm-1": 521, "its_intensity_km_per_mol": 4349, "total_intensity_km_per_mol": 7186, "highest_polar_longitudinal_frequency_cm-1": 720, "lines": [{"frequency_cm-1": 177, "symmetry": "E (⊥ c)", "relative_intensity": 0, "raman_active": true, "kinetic_energy": "Sn 46%, Ga 46%"}, {"frequency_cm-1": 202, "symmetry": "B1", "relative_intensity": null, "raman_active": true, "kinetic_energy": "Ga 97%"}, {"frequency_cm-1": 224, "symmetry": "B2 (∥ c)", "relative_intensity": 0, "raman_active": true, "kinetic_energy": "Sn 51%, Mg 29%"}, {"frequency_cm-1": 251, "symmetry": "E (⊥ c)", "relative_intensity": 0, "raman_active": true, "kinetic_energy": "Ga 85%"}, {"frequency_cm-1": 332, "symmetry": "E (⊥ c)", "relative_intensity": 0, "raman_active": true, "kinetic_energy": "Mg 62%"}, {"frequency_cm-1": 362, "symmetry": "B2 (∥ c)", "relative_intensity": 0, "raman_active": true, "kinetic_energy": "Ga 43%, Mg 43%"}, {"frequency_cm-1": 521, "symmetry": "E (⊥ c)", "relative_intensity": 100, "raman_active": true, "kinetic_energy": "N 83%", "motion": "stretches Ga–N"}, {"frequency_cm-1": 534, "symmetry": "B2 (∥ c)", "relative_intensity": 49, "raman_active": true, "kinetic_energy": "N 75%, Mg 18%", "motion": "stretches Mg–N and Ga–N"}, {"frequency_cm-1": 549, "symmetry": "E (⊥ c)", "relative_intensity": 2, "raman_active": true, "kinetic_energy": "N 82%, Mg 16%", "motion": "stretches Mg–N"}, {"frequency_cm-1": 561, "symmetry": "A1", "relative_intensity": null, "raman_active": true, "kinetic_energy": "N 100%", "motion": "stretches Mg–N"}, {"frequency_cm-1": 599, "symmetry": "A2", "relative_intensity": null, "raman_active": false, "kinetic_energy": "N 100%", "motion": "stretches Ga–N"}, {"frequency_cm-1": 612, "symmetry": "B1", "relative_intensity": null, "raman_active": true, "kinetic_energy": "N 97%", "motion": "stretches Ga–N"}, {"frequency_cm-1": 620, "symmetry": "E (⊥ c)", "relative_intensity": 8, "raman_active": true, "kinetic_energy": "N 95%"}, {"frequency_cm-1": 655, "symmetry": "B2 (∥ c)", "relative_intensity": 5, "raman_active": true, "kinetic_energy": "N 93%"}, {"frequency_cm-1": 668, "symmetry": "A1", "relative_intensity": null, "raman_active": true, "kinetic_energy": "N 100%"}]}, "structure": {"cell": {"a": 4.642, "c": 9.333}, "sites": [["Mg", "2a", 0, 0, 0], ["Ga", "4d", 0, 0.5, 0.25], ["Sn", "2b", 0, 0, 0.5], ["N", "8i", 0.2499, 0.2499, 0.1336]], "relaxed_in": "r²SCAN", "starting_structure": "a calculated one from the Alexandria database"}, "ground_state": {"method": "r²SCAN", "program": "dft", "energy_above_hull_meV_per_atom": 44, "magnetic_order": "none"}, "notes_on_the_results": {"notes": ["The Born charges, as means over directions and each element's atoms, are 1.86 for Mg, 2.72 for Ga, 3.23 for Sn and −2.63 for N."]}, "run_times": {"this_property": ["r²SCAN DFPT Γ-point phonons, permittivity and Born charges with their ground state (8 atoms, 128 k-points, further k-points of its own for the field's response): 4 s on one H100 GPU."]}}